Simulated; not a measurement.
{"formula": "TaCl3", "space_group": "C2/m", "property": "the formation energy and the cohesive energy", "method": {"name": "the RPA on formation and cohesion, starting from the crystal as relaxed in r²SCAN+rVV10", "program": "VASP 6.6.1", "as_run": ["VASP calculated the energy by the RPA, with exact exchange, on r²SCAN's orbitals, for the structure that r²SCAN+rVV10 relaxed, and moved no atom."], "by_quantity": ["formation energy, cohesive energy: RPA"], "in_general": "Exact exchange plus correlation in the random-phase approximation (RPA), on r²SCAN's orbitals, for the relaxed crystal, its elements and most free atoms, without vibrations. It takes metals and magnets. In our tests it missed 41 measured formation enthalpies by 0.05 eV per atom on average, and r²SCAN by 0.07. Twelve light insulators' cohesive energies were 0.1 to 0.4 eV per atom below the measurements in Goldzak et al. (2022). VASP gives the exchange and correlation energies. In a second check, our DFT code repeats them for the crystal and most elements, but no free atom. Our own scripts combine and extrapolate runs with several cutoffs, k-meshes, boxes and frozen cores.", "caveats": ["The error is judged from the changes with the k-mesh and from tests against a second program. The cohesive energy's error also has an allowance for the free atoms, which is largest, and partly a guess, for an open d shell. Both errors leave out the RPA's own error.", "The RPA's orbitals, r²SCAN's and not PBEsol's, were chosen here partly because they matched measured energies and volumes slightly better, in tests that may have included this crystal.", "We have no measured structure of TaCl₃. This layered one is hypothetical, and may not be the solid that was measured."]}, "notes": ["VASP calculated the energy by the RPA, with exact exchange, on r²SCAN's orbitals, for the structure that r²SCAN+rVV10 relaxed, and moved no atom.", "The error is judged from the changes with the k-mesh and from tests against a second program. The cohesive energy's error also has an allowance for the free atoms, which is largest, and partly a guess, for an open d shell. Both errors leave out the RPA's own error. The calculations went as far as 48 k-points for TaCl₃, with reduced cutoffs on the finest mesh."], "structure": {"cell": {"a": 6.142, "b": 9.821, "c": 6.362, "beta": 106.49}, "sites": [["Ta", "4g", 0, 0.1328, 0], ["Cl", "4i", 0.2571, 0, 0.2802], ["Cl", "8j", 0.2377, 0.3311, 0.2212]], "relaxed_in": "r²SCAN+rVV10", "starting_structure": "a calculated one from the Alexandria database"}, "values": {"formation_energy_by_the_RPA_in_eV_per_atom": -1.35, "cohesive_energy_by_the_RPA_in_eV_per_atom": 4.24}, "notes_on_the_results": {"notes": ["Formation energy by the RPA: −1.35 ± 0.03 eV per atom, from bcc Ta (space group Im-3m) and Cl₂ molecules, whose energies were found beforehand. Solid Ta is as r²SCAN+rVV10 relaxed it.", "r²SCAN+rVV10 itself gives a formation energy of −1.499 eV per atom.", "Cohesive energy by the RPA: 4.24 ± 0.08 eV per atom, from free atoms, without zero-point motion. For comparison, it gives 8.1 ± 0.3 for bcc Ta and 1.16 for Cl₂ molecules, in eV per atom.", "r²SCAN+rVV10 itself gives a cohesive energy of 4.57 eV per atom. On the same structure as the RPA, exact exchange alone gives 2.5 eV per atom. All of these leave out spin–orbit coupling, which lowers a free atom of Ta, whose shell is open. That alone would make a measured cohesive energy lower, by up to about 0.14 eV per atom."], "on_the_method": {"uncertainty_of_the_calculation": {"formation energy": "0.03 eV per atom", "cohesive energy": "0.08 eV per atom"}}}, "run_times": {"this_calculation": ["Choice of k-meshes: 1 s on 4 vCPUs (AMD EPYC).", "VASP, r²SCAN ground state (8 atoms, 12×12×12 k-mesh): 8.1 min on 16 vCPUs (Intel Xeon).", "VASP, RPA@r²SCAN total energy with its ground state (8 atoms, 2×2×2 k-mesh, 400 eV cutoff, all bands, 267 eV response cutoff): 31 min on 32 vCPUs (Intel Xeon).", "VASP, RPA@r²SCAN total energy at reduced cutoffs with its ground state (8 atoms, 2×2×2 k-mesh, 320 eV cutoff, bands to 173 eV, 118 eV response cutoff): 2.1 min on 16 vCPUs (AMD EPYC).", "VASP, RPA@r²SCAN total energy at reduced cutoffs with its ground state, 2 runs (8 atoms, 320 eV cutoff, bands to 173 eV, 118 eV response cutoff): 8.2 min (3×3×3 k-mesh) and 19 min (48 k-points) on 32 vCPUs (Intel Xeon).", "Together these used 34 vCPU-hours."]}}